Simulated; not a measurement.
{"series": "On surfaces of Al₂O₃ that end in a halide, a metal atom takes 1 OCH₃ in exchange for the surface's halide", "what_changes": "the face or the site", "about": "These values are gathered from the members' own records, and the series may have further members that aren't given here. A pair of members is compared in the methods that have both. The methods disagree on it if two put it in opposite orders, each by more than any stated margin, and it's otherwise too close to tell if one is within that margin. Signs are counted likewise. A percentage is null where the mean size is within the margin. Agreement between methods doesn't show that they're right.", "quantities": [{"quantity": "the energy to take up the last ligand from its acid, in eV", "methods_and_checks": ["A model of a step in thermal atomic layer etching. Materials and reagents are varied systematically, so this pair needn't be a known or workable etch. Each value is the energy of its equation's right side less the left, so a large positive one is a very unfavourable step. What isn't in square brackets is a gas. Each gas is the one written molecule, though some would condense or form dimers, as those of Al and Ga do strongly. Plane-wave PAW DFT, with no zero-point terms. Learned potentials proposed the structures, r²SCAN+rVV10 converged them, and any other method is a single point on those. RPBE has no dispersion term, so can put a state that dispersion binds, as it does a large adsorbed molecule, far too high. This sort missed our check against the temperatures at which chlorosilanes and TiCl₄ begin to etch fluoride powders, which tests only an order. Over 17 cases, the energy of an atom's whole removal from one flat face in r²SCAN+rVV10 put 28 of 38 like pairs (74%) in the measured order, where the mark was 75% and chance gives 50%. Those cases rest on seven slabs, and no other ligand or sort of surface was tested. With two or more ligands on the atom, one search alone can miss a far lower form. "], "members": [{"member": "amorphous Al₂O₃ with 7.2 F per nm²", "note": "[surface] + CH₃OH → [Al with 1 OCH₃] + HF. The whole face can rebuild to a lower form. Its own record lists a doubt.", "r²SCAN+rVV10": 0.09, "HSE06-D3(BJ)": 0.02, "rev-vdW-DF2": 0.15, "RPBE": 0.7, "ωB97M-V": 0.05}, {"member": "fluorinated α-Al₂O₃(0001), with 10.2 F per nm²", "note": "[surface] + CH₃OH → [Al with 1 OCH₃] + HF. It starts from a rebuilt surface, 0.97 eV below the prepared one in r²SCAN+rVV10, in which the Al atom has moved 5.5 Å and has 3 F and 3 O as neighbours. Its own record lists a doubt.", "r²SCAN+rVV10": -0.3, "HSE06-D3(BJ)": -0.39, "rev-vdW-DF2": -0.33, "RPBE": -0.08, "ωB97M-V": -0.36}, {"member": "fluorinated α-Al₂O₃(0001), with 15.3 F per nm²", "note": "[surface] + CH₃OH → [Al with 1 OCH₃] + HF. Its own record lists a doubt.", "r²SCAN+rVV10": 0.16, "HSE06-D3(BJ)": 0.08, "rev-vdW-DF2": 0.12, "RPBE": 0.49, "ωB97M-V": 0.08}], "agreement": {"margin": 0.03, "all methods but RPBE": {"on_each_member's_sign": {"agree": 2, "disagree": 0, "too_close_to_tell": 1}, "on_each_pair's_order": {"agree": 2, "disagree": 0, "too_close_to_tell": 1}}, "all methods": {"on_each_member's_sign": {"agree": 2, "disagree": 0, "too_close_to_tell": 1}, "on_each_pair's_order": {"agree": 2, "disagree": 1}}, "HSE06-D3(BJ) against r²SCAN+rVV10": {"on_each_member's_sign": {"agree": 2, "disagree": 0, "too_close_to_tell": 1}, "on_each_pair's_order": {"agree": 3, "disagree": 0}, "mean_difference": -0.08, "mean_absolute_difference_as_percent_of_the_mean_size": 43.6, "mean_absolute_difference_in_changes_between_members_as_percent_of_their_mean_size": 4.3}, "rev-vdW-DF2 against r²SCAN+rVV10": {"on_each_member's_sign": {"agree": 3, "disagree": 0}, "on_each_pair's_order": {"agree": 2, "disagree": 0, "too_close_to_tell": 1}, "mean_difference": -0.00333, "mean_absolute_difference_as_percent_of_the_mean_size": 23.6, "mean_absolute_difference_in_changes_between_members_as_percent_of_their_mean_size": 21.7}, "ωB97M-V against r²SCAN+rVV10": {"on_each_member's_sign": {"agree": 3, "disagree": 0}, "on_each_pair's_order": {"agree": 2, "disagree": 0, "too_close_to_tell": 1}, "mean_difference": -0.06, "mean_absolute_difference_as_percent_of_the_mean_size": 32.7, "mean_absolute_difference_in_changes_between_members_as_percent_of_their_mean_size": 8.7}, "RPBE against r²SCAN+rVV10": {"on_each_member's_sign": {"agree": 3, "disagree": 0}, "on_each_pair's_order": {"agree": 2, "disagree": 1}, "mean_difference": 0.387, "mean_absolute_difference_as_percent_of_the_mean_size": 210.9, "mean_absolute_difference_in_changes_between_members_as_percent_of_their_mean_size": 84.8}}}, {"quantity": "the energy for the atom to leave with its ligands, in eV", "methods_and_checks": ["A model of a step in thermal atomic layer etching. Materials and reagents are varied systematically, so this pair needn't be a known or workable etch. Each value is the energy of its equation's right side less the left, so a large positive one is a very unfavourable step. What isn't in square brackets is a gas. Each gas is the one written molecule, though some would condense or form dimers, as those of Al and Ga do strongly. Plane-wave PAW DFT, with no zero-point terms. Learned potentials proposed the structures, r²SCAN+rVV10 converged them, and any other method is a single point on those. RPBE has no dispersion term, so can put a state that dispersion binds, as it does a large adsorbed molecule, far too high. This sort missed our check against the temperatures at which chlorosilanes and TiCl₄ begin to etch fluoride powders, which tests only an order. Over 17 cases, the energy of an atom's whole removal from one flat face in r²SCAN+rVV10 put 28 of 38 like pairs (74%) in the measured order, where the mark was 75% and chance gives 50%. Those cases rest on seven slabs, and no other ligand or sort of surface was tested. With two or more ligands on the atom, one search alone can miss a far lower form. "], "members": [{"member": "amorphous Al₂O₃ with 7.2 F per nm²", "note": "[Al with 1 OCH₃] → [vacancy] + AlF₂(OCH₃). The whole face can rebuild to a lower form. Its own record lists a doubt.", "r²SCAN+rVV10": 3.72, "HSE06-D3(BJ)": 3.65, "rev-vdW-DF2": 3.07, "RPBE": 1.56, "ωB97M-V": 3.57}, {"member": "fluorinated α-Al₂O₃(0001), with 10.2 F per nm²", "note": "[Al with 1 OCH₃] → [vacancy] + AlF₂(OCH₃). It starts from a rebuilt surface, 0.97 eV below the prepared one in r²SCAN+rVV10, in which the Al atom has moved 5.5 Å and has 3 F and 3 O as neighbours. Its own record lists a doubt.", "r²SCAN+rVV10": 5.24, "HSE06-D3(BJ)": 5.13, "rev-vdW-DF2": 4.68, "RPBE": 3.46, "ωB97M-V": 5.13}, {"member": "fluorinated α-Al₂O₃(0001), with 15.3 F per nm²", "note": "[Al with 1 OCH₃] → [vacancy] + AlF₂(OCH₃). Its own record lists a doubt.", "r²SCAN+rVV10": 5.18, "HSE06-D3(BJ)": 4.98, "rev-vdW-DF2": 4.34, "RPBE": 2.48, "ωB97M-V": 5.05}], "agreement": {"margin": 0.03, "all methods but RPBE": {"on_each_member's_sign": {"agree": 3, "disagree": 0}, "on_each_pair's_order": {"agree": 3, "disagree": 0}}, "all methods": {"on_each_member's_sign": {"agree": 3, "disagree": 0}, "on_each_pair's_order": {"agree": 3, "disagree": 0}}, "HSE06-D3(BJ) against r²SCAN+rVV10": {"on_each_member's_sign": {"agree": 3, "disagree": 0}, "on_each_pair's_order": {"agree": 3, "disagree": 0}, "mean_difference": -0.127, "mean_absolute_difference_as_percent_of_the_mean_size": 2.7, "mean_absolute_difference_in_changes_between_members_as_percent_of_their_mean_size": 8.6}, "rev-vdW-DF2 against r²SCAN+rVV10": {"on_each_member's_sign": {"agree": 3, "disagree": 0}, "on_each_pair's_order": {"agree": 3, "disagree": 0}, "mean_difference": -0.683, "mean_absolute_difference_as_percent_of_the_mean_size": 14.5, "mean_absolute_difference_in_changes_between_members_as_percent_of_their_mean_size": 18.4}, "ωB97M-V against r²SCAN+rVV10": {"on_each_member's_sign": {"agree": 3, "disagree": 0}, "on_each_pair's_order": {"agree": 3, "disagree": 0}, "mean_difference": -0.13, "mean_absolute_difference_as_percent_of_the_mean_size": 2.8, "mean_absolute_difference_in_changes_between_members_as_percent_of_their_mean_size": 2.6}, "RPBE against r²SCAN+rVV10": {"on_each_member's_sign": {"agree": 3, "disagree": 0}, "on_each_pair's_order": {"agree": 3, "disagree": 0}, "mean_difference": -2.21, "mean_absolute_difference_as_percent_of_the_mean_size": 47.0, "mean_absolute_difference_in_changes_between_members_as_percent_of_their_mean_size": 60.5}}}, {"quantity": "the energy of the whole removal from this site, in eV", "methods_and_checks": ["A model of a step in thermal atomic layer etching. Materials and reagents are varied systematically, so this pair needn't be a known or workable etch. Each value is the energy of its equation's right side less the left, so a large positive one is a very unfavourable step. What isn't in square brackets is a gas. Each gas is the one written molecule, though some would condense or form dimers, as those of Al and Ga do strongly. Plane-wave PAW DFT, with no zero-point terms. Learned potentials proposed the structures, r²SCAN+rVV10 converged them, and any other method is a single point on those. RPBE has no dispersion term, so can put a state that dispersion binds, as it does a large adsorbed molecule, far too high. This sort missed our check against the temperatures at which chlorosilanes and TiCl₄ begin to etch fluoride powders, which tests only an order. Over 17 cases, the energy of an atom's whole removal from one flat face in r²SCAN+rVV10 put 28 of 38 like pairs (74%) in the measured order, where the mark was 75% and chance gives 50%. Those cases rest on seven slabs, and no other ligand or sort of surface was tested. With two or more ligands on the atom, one search alone can miss a far lower form. "], "members": [{"member": "amorphous Al₂O₃ with 7.2 F per nm²", "note": "[surface] + CH₃OH → [vacancy] + AlF₂(OCH₃) + HF. The whole face can rebuild to a lower form. Its own record lists a doubt.", "r²SCAN+rVV10": 3.81, "HSE06-D3(BJ)": 3.67, "rev-vdW-DF2": 3.22, "RPBE": 2.27, "ωB97M-V": 3.62}, {"member": "fluorinated α-Al₂O₃(0001), with 10.2 F per nm²", "note": "[surface] + CH₃OH → [vacancy] + AlF₂(OCH₃) + HF. It starts from a rebuilt surface, 0.97 eV below the prepared one in r²SCAN+rVV10, in which the Al atom has moved 5.5 Å and has 3 F and 3 O as neighbours. Its own record lists a doubt.", "r²SCAN+rVV10": 4.94, "HSE06-D3(BJ)": 4.74, "rev-vdW-DF2": 4.35, "RPBE": 3.37, "ωB97M-V": 4.76}, {"member": "fluorinated α-Al₂O₃(0001), with 15.3 F per nm²", "note": "[surface] + CH₃OH → [vacancy] + AlF₂(OCH₃) + HF. Its own record lists a doubt.", "r²SCAN+rVV10": 5.34, "HSE06-D3(BJ)": 5.06, "rev-vdW-DF2": 4.47, "RPBE": 2.96, "ωB97M-V": 5.13}], "agreement": {"margin": 0.03, "all methods but RPBE": {"on_each_member's_sign": {"agree": 3, "disagree": 0}, "on_each_pair's_order": {"agree": 3, "disagree": 0}}, "all methods": {"on_each_member's_sign": {"agree": 3, "disagree": 0}, "on_each_pair's_order": {"agree": 2, "disagree": 1}}, "HSE06-D3(BJ) against r²SCAN+rVV10": {"on_each_member's_sign": {"agree": 3, "disagree": 0}, "on_each_pair's_order": {"agree": 3, "disagree": 0}, "mean_difference": -0.207, "mean_absolute_difference_as_percent_of_the_mean_size": 4.4, "mean_absolute_difference_in_changes_between_members_as_percent_of_their_mean_size": 9.2}, "rev-vdW-DF2 against r²SCAN+rVV10": {"on_each_member's_sign": {"agree": 3, "disagree": 0}, "on_each_pair's_order": {"agree": 3, "disagree": 0}, "mean_difference": -0.683, "mean_absolute_difference_as_percent_of_the_mean_size": 14.5, "mean_absolute_difference_in_changes_between_members_as_percent_of_their_mean_size": 18.3}, "ωB97M-V against r²SCAN+rVV10": {"on_each_member's_sign": {"agree": 3, "disagree": 0}, "on_each_pair's_order": {"agree": 3, "disagree": 0}, "mean_difference": -0.193, "mean_absolute_difference_as_percent_of_the_mean_size": 4.1, "mean_absolute_difference_in_changes_between_members_as_percent_of_their_mean_size": 2.0}, "RPBE against r²SCAN+rVV10": {"on_each_member's_sign": {"agree": 3, "disagree": 0}, "on_each_pair's_order": {"agree": 2, "disagree": 1}, "mean_difference": -1.83, "mean_absolute_difference_as_percent_of_the_mean_size": 39.0, "mean_absolute_difference_in_changes_between_members_as_percent_of_their_mean_size": 54.9}}}, {"quantity": "the energy to take up the last ligand from another reagent, in eV", "methods_and_checks": ["A model of a step in thermal atomic layer etching. Materials and reagents are varied systematically, so this pair needn't be a known or workable etch. Each value is the energy of its equation's right side less the left, so a large positive one is a very unfavourable step. What isn't in square brackets is a gas. Each gas is the one written molecule, though some would condense or form dimers, as those of Al and Ga do strongly. Plane-wave PAW DFT, with no zero-point terms. Learned potentials proposed the structures, r²SCAN+rVV10 converged them, and any other method is a single point on those. RPBE has no dispersion term, so can put a state that dispersion binds, as it does a large adsorbed molecule, far too high. This sort missed our check against the temperatures at which chlorosilanes and TiCl₄ begin to etch fluoride powders, which tests only an order. Over 17 cases, the energy of an atom's whole removal from one flat face in r²SCAN+rVV10 put 28 of 38 like pairs (74%) in the measured order, where the mark was 75% and chance gives 50%. Those cases rest on seven slabs, and no other ligand or sort of surface was tested. With two or more ligands on the atom, one search alone can miss a far lower form. "], "members": [{"member": "amorphous Al₂O₃ with 7.2 F per nm²", "note": "[surface] + Si(CH₃)₃(OCH₃) → [Al with 1 OCH₃] + SiF(CH₃)₃. The whole face can rebuild to a lower form. Its own record lists a doubt.", "r²SCAN+rVV10": -0.46, "HSE06-D3(BJ)": -0.49, "rev-vdW-DF2": -0.35, "RPBE": 0.09, "ωB97M-V": -0.46}, {"member": "fluorinated α-Al₂O₃(0001), with 10.2 F per nm²", "note": "[surface] + Si(CH₃)₃(OCH₃) → [Al with 1 OCH₃] + SiF(CH₃)₃. It starts from a rebuilt surface, 0.97 eV below the prepared one in r²SCAN+rVV10, in which the Al atom has moved 5.5 Å and has 3 F and 3 O as neighbours. Its own record lists a doubt.", "r²SCAN+rVV10": -0.85, "HSE06-D3(BJ)": -0.9, "rev-vdW-DF2": -0.83, "RPBE": -0.7, "ωB97M-V": -0.88}, {"member": "fluorinated α-Al₂O₃(0001), with 15.3 F per nm²", "note": "[surface] + Si(CH₃)₃(OCH₃) → [Al with 1 OCH₃] + SiF(CH₃)₃. Its own record lists a doubt.", "r²SCAN+rVV10": -0.38, "HSE06-D3(BJ)": -0.43, "rev-vdW-DF2": -0.38, "RPBE": -0.13, "ωB97M-V": -0.44}], "agreement": {"margin": 0.03, "all methods but RPBE": {"on_each_member's_sign": {"agree": 3, "disagree": 0}, "on_each_pair's_order": {"agree": 2, "disagree": 0, "too_close_to_tell": 1}}, "all methods": {"on_each_member's_sign": {"agree": 2, "disagree": 1}, "on_each_pair's_order": {"agree": 2, "disagree": 1}}, "HSE06-D3(BJ) against r²SCAN+rVV10": {"on_each_member's_sign": {"agree": 3, "disagree": 0}, "on_each_pair's_order": {"agree": 3, "disagree": 0}, "mean_difference": -0.0433, "mean_absolute_difference_as_percent_of_the_mean_size": 7.7, "mean_absolute_difference_in_changes_between_members_as_percent_of_their_mean_size": 4.3}, "rev-vdW-DF2 against r²SCAN+rVV10": {"on_each_member's_sign": {"agree": 3, "disagree": 0}, "on_each_pair's_order": {"agree": 2, "disagree": 0, "too_close_to_tell": 1}, "mean_difference": 0.0433, "mean_absolute_difference_as_percent_of_the_mean_size": 7.7, "mean_absolute_difference_in_changes_between_members_as_percent_of_their_mean_size": 23.4}, "ωB97M-V against r²SCAN+rVV10": {"on_each_member's_sign": {"agree": 3, "disagree": 0}, "on_each_pair's_order": {"agree": 2, "disagree": 0, "too_close_to_tell": 1}, "mean_difference": -0.03, "mean_absolute_difference_as_percent_of_the_mean_size": 5.3, "mean_absolute_difference_in_changes_between_members_as_percent_of_their_mean_size": 12.8}, "RPBE against r²SCAN+rVV10": {"on_each_member's_sign": {"agree": 2, "disagree": 1}, "on_each_pair's_order": {"agree": 2, "disagree": 1}, "mean_difference": 0.317, "mean_absolute_difference_as_percent_of_the_mean_size": 56.2, "mean_absolute_difference_in_changes_between_members_as_percent_of_their_mean_size": 85.1}}}, {"quantity": "the energy of the whole removal from this site by that reagent, in eV", "methods_and_checks": ["A model of a step in thermal atomic layer etching. Materials and reagents are varied systematically, so this pair needn't be a known or workable etch. Each value is the energy of its equation's right side less the left, so a large positive one is a very unfavourable step. What isn't in square brackets is a gas. Each gas is the one written molecule, though some would condense or form dimers, as those of Al and Ga do strongly. Plane-wave PAW DFT, with no zero-point terms. Learned potentials proposed the structures, r²SCAN+rVV10 converged them, and any other method is a single point on those. RPBE has no dispersion term, so can put a state that dispersion binds, as it does a large adsorbed molecule, far too high. This sort missed our check against the temperatures at which chlorosilanes and TiCl₄ begin to etch fluoride powders, which tests only an order. Over 17 cases, the energy of an atom's whole removal from one flat face in r²SCAN+rVV10 put 28 of 38 like pairs (74%) in the measured order, where the mark was 75% and chance gives 50%. Those cases rest on seven slabs, and no other ligand or sort of surface was tested. With two or more ligands on the atom, one search alone can miss a far lower form. "], "members": [{"member": "amorphous Al₂O₃ with 7.2 F per nm²", "note": "[surface] + Si(CH₃)₃(OCH₃) → [vacancy] + AlF₂(OCH₃) + SiF(CH₃)₃. The whole face can rebuild to a lower form. Its own record lists a doubt.", "r²SCAN+rVV10": 3.26, "HSE06-D3(BJ)": 3.16, "rev-vdW-DF2": 2.72, "RPBE": 1.65, "ωB97M-V": 3.1}, {"member": "fluorinated α-Al₂O₃(0001), with 10.2 F per nm²", "note": "[surface] + Si(CH₃)₃(OCH₃) → [vacancy] + AlF₂(OCH₃) + SiF(CH₃)₃. It starts from a rebuilt surface, 0.97 eV below the prepared one in r²SCAN+rVV10, in which the Al atom has moved 5.5 Å and has 3 F and 3 O as neighbours. Its own record lists a doubt.", "r²SCAN+rVV10": 4.39, "HSE06-D3(BJ)": 4.23, "rev-vdW-DF2": 3.85, "RPBE": 2.76, "ωB97M-V": 4.25}, {"member": "fluorinated α-Al₂O₃(0001), with 15.3 F per nm²", "note": "[surface] + Si(CH₃)₃(OCH₃) → [vacancy] + AlF₂(OCH₃) + SiF(CH₃)₃. Its own record lists a doubt.", "r²SCAN+rVV10": 4.79, "HSE06-D3(BJ)": 4.55, "rev-vdW-DF2": 3.97, "RPBE": 2.35, "ωB97M-V": 4.62}], "agreement": {"margin": 0.03, "all methods but RPBE": {"on_each_member's_sign": {"agree": 3, "disagree": 0}, "on_each_pair's_order": {"agree": 3, "disagree": 0}}, "all methods": {"on_each_member's_sign": {"agree": 3, "disagree": 0}, "on_each_pair's_order": {"agree": 2, "disagree": 1}}, "HSE06-D3(BJ) against r²SCAN+rVV10": {"on_each_member's_sign": {"agree": 3, "disagree": 0}, "on_each_pair's_order": {"agree": 3, "disagree": 0}, "mean_difference": -0.167, "mean_absolute_difference_as_percent_of_the_mean_size": 4.0, "mean_absolute_difference_in_changes_between_members_as_percent_of_their_mean_size": 9.2}, "rev-vdW-DF2 against r²SCAN+rVV10": {"on_each_member's_sign": {"agree": 3, "disagree": 0}, "on_each_pair's_order": {"agree": 3, "disagree": 0}, "mean_difference": -0.633, "mean_absolute_difference_as_percent_of_the_mean_size": 15.3, "mean_absolute_difference_in_changes_between_members_as_percent_of_their_mean_size": 18.3}, "ωB97M-V against r²SCAN+rVV10": {"on_each_member's_sign": {"agree": 3, "disagree": 0}, "on_each_pair's_order": {"agree": 3, "disagree": 0}, "mean_difference": -0.157, "mean_absolute_difference_as_percent_of_the_mean_size": 3.8, "mean_absolute_difference_in_changes_between_members_as_percent_of_their_mean_size": 2.0}, "RPBE against r²SCAN+rVV10": {"on_each_member's_sign": {"agree": 3, "disagree": 0}, "on_each_pair's_order": {"agree": 2, "disagree": 1}, "mean_difference": -1.89, "mean_absolute_difference_as_percent_of_the_mean_size": 45.7, "mean_absolute_difference_in_changes_between_members_as_percent_of_their_mean_size": 54.2}}}]}